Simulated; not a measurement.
{"formula": "Li2PrNpO2Se2", "space_group": "P4mm", "property": "effective masses", "method": {"name": "r²SCAN without spin–orbit coupling or phonons, as the bare bands' conductivity masses, averaged over each edge's carriers at 300 K", "program": "Our DFT code and BoltzTraP2 26.3.1"}, "notes": ["A carrier's mass is the harmonic mean over directions.", "The distance to the next band is the least at one k-point, among the states within 0.1 eV of the edge.", "Real 4f levels, which are left out, can lie within the gap, and then take the place of a band edge.", "The moments are held in their order, which a real crystal may have lost at 300 K. Another order, even of nearly the same energy, can halve or double a heavy mass.", "In reality an actinide's 5f bands are much changed by spin–orbit coupling and by correlation, which are left out, so the figures for any edge that is made of them are only a rough guide.", "The remaining notes are on the crystal's structure and ground state.", "Pr is calculated as trivalent, with its 4f electrons held in the core, so their moment and levels are left out. Its PAW file is pslibrary's, regenerated with an added f projector that was set by agreement with VASP.", "Pr's filled 4f level can really lie above the anions' bands, and narrow the gap greatly.", "A partly filled 5f shell has several states in r²SCAN, and a calculation can end in one that is up to 0.1 eV per atom above the lowest, with another gap and another ranking of the magnetic orders.", "The ground state's moments on neptunium are the spins alone, without the orbital moments that spin–orbit coupling brings. The real moments on neptunium, and their order, may be quite different, or they may vanish.", "r²SCAN puts the filled 5f levels of neptunium too high and the empty ones too low, so the real gap may be much wider than r²SCAN's.", "r²SCAN can choose the wrong magnetic order, or give one to a crystal that really has none."], "caution": "Some of these results are doubtful; see the notes after them.", "structure": {"cell": {"a": 4.027, "c": 9.033}, "sites": [["Li", "2c", 0.5, 0, 0], ["Pr", "1a", 0, 0, 0.3689], ["Np", "1b", 0.5, 0.5, 0.6383], ["O", "2c", 0.5, 0, 0.5071], ["Se", "1a", 0, 0, 0.8317], ["Se", "1b", 0.5, 0.5, 0.1773]], "relaxed_in": "r²SCAN", "starting_structure": "a calculated one from the Open Quantum Materials Database"}, "values": {"electron_mass_mₑ": 0.49, "electron_masses_by_direction_mₑ": {"in the ab plane": 0.39, "along c": 0.99}, "electron_density_of_states_mass_mₑ": 0.51, "effective_density_of_conduction_states_at_300_K_per_cm3": 9.1e+18, "distance_to_the_next_conduction_band_of_its_spin_eV": 0.13, "hole_mass_mₑ": 22, "hole_masses_by_direction_mₑ": {"in the ab plane": 23, "along c": 19}, "hole_density_of_states_mass_mₑ": 20, "effective_density_of_valence_states_at_300_K_per_cm3": 2.2e+21, "distance_to_the_next_valence_band_of_its_spin_eV": 0.0}, "ground_state": {"method": "r²SCAN", "program": "our DFT code", "energy_above_hull_meV_per_atom": 18, "magnetic_order_without_4f_moments": "antiferromagnetic"}, "notes_on_the_results": {"notes": ["HSE06 puts a band edge in another valley, so the masses may differ from these.", "The gap of these bands, 1.14 eV, is well under HSE06's, 2.13, so their edges may be other states than the real ones, or have other shapes.", "The magnetic cell is twice as large as the crystal's primitive cell. That folds the bands, so the next band can be the same one, brought from another wavevector."], "on_the_method": {"known_error": "We have no test on magnets or on bands as narrow as its holes', whose masses depend strongly on the functional, and whose real carriers often hop as small polarons."}}, "run_times": {"this_property": ["Our DFT code, r²SCAN single point with band energies, 6 runs (16 atoms, 128 k-points, spin-polarised): from 22 s (bands at 30 k-points) to 3.5 min (bands at 320 k-points) on 16 vCPUs, summing to 11 min.", "Our DFT code, r²SCAN single point with band energies (16 atoms, 128 k-points, bands at 1 k-point, spin-polarised): 3.3 min on 4 vCPUs (Intel Xeon).", "BoltzTraP2, band interpolation and Boltzmann transport (16 atoms, 12 bands, 197 irreducible k-points): 8 s on 4 vCPUs (AMD EPYC).", "Together these used 3.1 vCPU-hours."]}}